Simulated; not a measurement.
{"formula": "Li3MnO4", "space_group": "Pmn2_1", "property": "dielectric response", "method": {"name": "r²SCAN+U (U = 1.7 eV on Mn) finite displacements for the vibrations and the Born charges, by forces and Berry phases, and HSE06 perturbation theory for the electronic permittivity, at 0 K, in its magnetic order", "program": "dft", "known_error": "In our tests of this method on magnetic insulators in which HSE06 gave a value, most of them with a U, the electronic permittivity was typically 5% from the measured one (12 crystals, whose mean errors reached 10%), and the static one typically 7% (15, many measured at room temperature, whose mean errors reached 21%)."}, "notes": ["Perturbation theory here doesn't take r²SCAN with spin, so the electronic permittivity is HSE06's, on the same structure.", "The indices and the reflectance, at normal incidence, hold well below the gap and above the vibrations, and the polarisability is by Clausius and Mossotti's relation. A single permittivity is a mean over directions, and the single index and the reflectance follow from the mean electronic permittivity. The principal indices are listed lowest first, and the birefringence is their spread.", "Tensors have x along a and y in the plane of a and b, and a Born tensor is that of the atom at its site's listed position, with a row for each direction of the field. An element's sites are numbered in the structure's order.", "The listed frequencies are harmonic, at Γ and transverse, with each degenerate set given once. Stability away from Γ wasn't calculated.", "The static permittivity is for a cell that keeps its shape, so it leaves out any part from a piezoelectric strain.", "The remaining notes are on the crystal's structure and ground state.", "In our tests on oxides, the gap in r²SCAN with a U missed measured ones by 0.5 eV on average, and was about as often too wide as too narrow.", "r²SCAN+U can choose the wrong magnetic order, or give one to a crystal that really has none."], "caution": "The crystal's structure or ground state is in some doubt; see the notes after the results.", "values": {"static_permittivity": 6.79, "electronic_permittivity": 3.16, "ionic_permittivity": 3.63, "refractive_index": 1.78, "principal_refractive_indices": [1.752, 1.78, 1.799], "birefringence": 0.047, "reflectance_below_the_gap": 0.078, "electronic_polarisability_Å3_per_formula_unit": 8.25, "static_permittivity_tensor": [[6.73, 0, 0], [0, 6.22, 0], [0, 0, 7.43]], "electronic_permittivity_tensor": [[3.17, 0, 0], [0, 3.07, 0], [0, 0, 3.24]], "born_charges_e": [{"site": "Li1", "mean": 1.12, "tensor": [[1.38, 0, 0], [0, 0.84, 0.09], [0, -0.31, 1.13]]}, {"site": "Li2", "mean": 1.11, "tensor": [[0.96, -0.2, -0.21], [0.23, 1.25, 0.04], [0.27, -0.16, 1.1]]}, {"site": "Mn", "mean": 3.13, "tensor": [[3.25, 0, 0], [0, 2.82, 0], [0, 0.06, 3.33]]}, {"site": "O1", "mean": -1.57, "tensor": [[-1.08, 0, 0], [0, -2.32, -0.4], [0, -0.42, -1.31]]}, {"site": "O2", "mean": -1.6, "tensor": [[-1.1, 0, 0], [0, -0.96, 0.01], [0, -0.03, -2.74]]}, {"site": "O3", "mean": -1.65, "tensor": [[-2.19, 0.74, -0.41], [0.42, -1.45, 0.19], [-0.44, 0.18, -1.31]]}], "infrared_active_frequencies_cm-1": [149, 157, 214, 235, 238, 283, 313, 318, 334, 335, 337, 356, 366, 374, 388, 402, 414, 424, 430, 434, 436, 461, 465, 468, 476, 489, 493, 513, 763, 769, 772, 794, 807, 807, 816], "permittivity_that_each_adds": [0.0, 0.0, 0.0, 0.0, 0.0, 0.0, 0.02, 0.02, 0.0, 0.0, 0.01, 0.03, 0.0, 0.0, 0.99, 0.54, 0.01, 0.03, 0.07, 0.06, 0.47, 0.37, 0.18, 0.0, 0.0, 0.04, 0.12, 0.0, 0.25, 0.21, 0.01, 0.0, 0.0, 0.13, 0.03], "other_optical_frequencies_cm-1": [134, 180, 249, 291, 349, 409, 444, 468, 490, 811], "highest_polar_longitudinal_frequency_cm-1": 893}, "structure": {"cell": {"a": 6.254, "b": 5.373, "c": 4.915}, "sites": [["Li", "2a", 0, 0.162, 0], ["Li", "4b", 0.2476, 0.3296, 0.4992], ["Mn", "2a", 0, 0.8282, 0.4915], ["O", "2a", 0, 0.1277, 0.5982], ["O", "2a", 0, 0.8239, 0.1471], ["O", "4b", 0.223, 0.6795, 0.6006]], "relaxed_in": "r²SCAN+U (U = 1.7 eV on Mn)", "starting_structure": "a calculated one from the Materials Cloud three-dimensional crystals database, as copied in the data set Massive Atomic Diversity"}, "ground_state": {"method": "r²SCAN+U", "program": "dft", "energy_above_hull_meV_per_atom": 60, "magnetic_order": "ferromagnetic", "kind_of_order_is_decided_in_this_method": false}, "notes_on_the_results": {"notes": ["Of the 3.63 that the ions add to the mean permittivity, 0.99 comes from the vibration at 388 cm⁻¹ (kinetic energy 68% Li and 31% O), 0.54 from that at 402 cm⁻¹ (87% Li) and 0.47 from that at 436 cm⁻¹ (64% Li and 35% O). The polar vibrations' mean frequency, weighted by what each adds and taken over inverse squares, is 447 cm⁻¹.", "The lowest optical vibration's kinetic energy is 49% Mn and 43% O, and the highest one's 89% O.", "For comparison, the crystal was relaxed again and calculated wholly in PBEsol, with a U of 3.9 eV on Mn. Its volume there is 0.3% larger. Its gap on the k-mesh is then 1.76 eV. That gives a mean electronic permittivity of 3.58 and a static one of 7.53, with the lowest vibration at 126 cm⁻¹. That relaxation, and any run in PBEsol with phonons or Berry phases, count in this record's times, but not in its values.", "The remaining notes are on the crystal's structure and ground state.", "The magnetic order is undecided, since the lowest states are too close to rank with confidence.", "The gap depends on the order: in r²SCAN+U and on the same k-points, another state, with opposed spins and no net moment, has a gap that is 0.32 eV wider."]}, "run_times": {"this_property": ["r²SCAN+U finite-difference Γ-point phonons with their ground state (16 atoms, 96 k-points, spin-polarised): 5.0 min on 16 vCPUs (Intel Xeon).", "r²SCAN+U single point with Berry-phase polarisation (16 atoms, 180 k-points, spin-polarised): 28 s on 4 vCPUs (Intel Xeon).", "r²SCAN+U single point with Berry-phase polarisation, 28 runs (16 atoms, 180 k-points, spin-polarised): 13 to 50 s each on 16 vCPUs, summing to 12 min.", "HSE06 single point (16 atoms, 36 k-points, spin-polarised): 3.2 min on 16 vCPUs (Intel Xeon).", "HSE06 DFPT permittivity and Born charges with their ground state (16 atoms, 36 k-points, further k-points of its own for the field's response, spin-polarised): 4.9 min on 16 vCPUs (Intel Xeon).", "PBEsol+U single point, 5 runs (16 atoms, spin-polarised): from 6 s (36 k-points, light settings) to 19 s (240 k-points) on 4 vCPUs (Intel Xeon), summing to 49 s.", "PBEsol+U search for the lowest filling of the orbitals, 2 runs (16 atoms, 3×3×3 k-mesh, spin-polarised, light settings): 6 s each on 4 vCPUs (Intel Xeon).", "PBEsol+U relaxation (16 atoms, 72 k-points, spin-polarised, 5 steps): 9 s on 16 vCPUs (AMD EPYC).", "PBEsol+U single point with band energies (16 atoms, 240 k-points, bands at 92 k-points, spin-polarised): 20 s on 16 vCPUs (AMD EPYC).", "PBEsol+U single point with band energies, 2 runs (16 atoms, 240 k-points, spin-polarised): 19 s (bands at 7 k-points) and 20 s (bands at 11 k-points) on 4 vCPUs (Intel Xeon).", "PBEsol+U DFPT Γ-point phonons, permittivity and Born charges with their ground state (16 atoms, 96 k-points, further k-points of its own for the field's response, spin-polarised): 70 s on 16 vCPUs (Intel Xeon).", "Together these used 7.4 vCPU-hours."]}}